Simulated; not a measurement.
{"material": "amorphous SiO₂/largely crystalline HfO₂ with an oxide layer of 75% Sn and 25% Ce", "family": "dipole layers between amorphous silica and largely crystalline hafnia", "design": {"dopant": "Sn", "codopant": "Ce", "share": 25}, "added_cations_1e14_per_cm2": {"Ce": 1.81, "Sn": 5.44}, "method": "Learned potentials made this structure. NEP89 quenched the two films, and PET-MAD relaxed them, and then, with every mass set to 25 u, melted the middle of the stack at 5000 K, held it at 3200 K for 4.5 ps, cooled it to 1400 K in 9 ps and then to 100 K, and relaxed it. r²SCAN at 500 eV (PAW, Γ point, dipole correction) then relaxed it for up to 12 steps, towards 0.12 eV/Å. Atoms tagged 0 stayed where the potentials put them, and those tagged 2 moved as one body. The undoped stacks' and crystalline oxides' values were calculated beforehand in the DFT code, with the same PAW files. A threshold shift is the vacuum step of a blank, which is the same stack with a layer of HfO₂, less this stack's.", "check_against_measurements": "This method missed its check: for six elements, differences between mean shifts were 0.32 V off, where 0.25 was allowed and predicting no change gives 0.44. That supports a large change's direction, and not its size. The other quantities are unchecked. No measured shift was compared for Ce. No measured shift was compared for Sn.", "limits": "There is no silicon channel, gate metal or fixed charge, and the layer was put at the interface by hand. The potentials have no explicit long-range electrostatics. PET-MAD's energies favour large dipoles more than r²SCAN's do, so it probably exaggerates differences between layers. The slab's free faces can set its gap. The melt's height is fixed by an assumed volume for each oxide, which the added thickness mostly repeats.", "note": "This is one small glass. Its step scatters from glass to glass by 0.6 to 1.2 V, depending on the layer, so only the mean of many is a prediction. A state's shares are as the DFT code divides it among the atoms, and another division would give other shares.", "zero_of_the_shifts": "The blank only adds HfO₂ to HfO₂, which should shift nothing, yet its vacuum step lies 0.26 ± 0.05 V from that of the stack with no layer, for an unknown cause. So the zero of these shifts is unsure by about that much, and those from the blank were mostly more negative than the measured ones. This layer's mean shift is negative from the blank and positive from the stack with no layer, so the calculation doesn't show which way it moves a threshold.", "threshold_shift_of_all_cells_V": {"mean": -0.17, "standard_error": 0.061, "cells": 120, "mean_from_the_stack_with_no_layer": 0.108}, "r2SCAN": {"vacuum_step_hafnia_less_silica_eV": -2.144, "slab_gap_eV": 1.255, "highest_filled_state_shares": {"O": 0.96, "Si": 0.03, "Hf": 0.0, "Sn": 0.01, "Ce": 0.0}, "lowest_empty_state_shares": {"O": 0.46, "Si": 0.01, "Hf": 0.02, "Sn": 0.44, "Ce": 0.07}, "threshold_shift_V": 1.193, "largest_force_left_eV_per_angstrom": 0.296, "dopants": {"Ce": {"effective_coordination_number": 4.3, "oxygen_bond_angstrom": 2.211, "share_of_its_oxygens_on_Si": 0.22, "share_of_its_oxygens_on_Hf": 0.56}, "Sn": {"effective_coordination_number": 4.6, "oxygen_bond_angstrom": 2.008, "share_of_its_oxygens_on_Si": 0.4, "share_of_its_oxygens_on_Hf": 0.44}}, "Si_O_Si_bridges": 40, "oxygens_on_one_Si": 16, "O_O_bonds": 0}, "structure_from_the_learned_potentials": {"cell_angstrom": [10.5, 10.5, 29.0], "elements": "O O O O Si O O Si O O O Si O O Si O O Si O O O O O O O O O O Si O Si O Si O O Si O Si O O O O Si O Si O O Si O O Si Si Si O O Si O O O O O Si Si O Si Si O Si Si Si O O O O O O O O O O Hf Hf Hf Hf Hf O Hf O O Hf Hf O O O O O O O O Hf O O O Hf Hf O Hf O O Hf Hf O Hf O O Hf O O O O O O Hf O O Hf Hf Hf O O Hf Hf Hf O Hf O O O O O O O O O O O Sn O Ce O O O O O O Sn O Sn Ce O O O O O Sn Sn O Sn", "tags": "010000101011000010001100101101100111011101101010101010001111111000110110212121212221211122121222221122121221111222212111122112112111222211111221111111111111111111111111", "positions_angstrom": [[1.927, 1.31, 7.462], [1.793, 8.494, 16.237], [3.949, 4.829, 5.691], [0.362, 1.265, 5.341], [1.901, 1.433, 5.829], [4.692, 8.739, 5.207], [9.986, 6.063, 12.393], [2.369, 4.428, 5.821], [2.955, 2.444, 13.257], [0.579, 6.617, 7.264], [1.191, 8.957, 11.741], [6.07, 7.504, 10.363], [9.398, 4.539, 7.042], [5.057, 4.369, 7.891], [8.849, 8.543, 5.886], [2.846, 0.21, 5.314], [4.643, 0.583, 13.956], [0.757, 1.27, 8.578], [10.086, 7.746, 5.165], [2.122, 8.178, 5.686], [6.433, 8.822, 11.267], [0.804, 6.251, 15.494], [7.41, 8.107, 5.254], [7.438, 3.297, 8.267], [5.344, 2.164, 9.083], [5.612, 6.641, 6.5], [4.902, 7.854, 9.287], [7.707, 3.503, 18.57], [5.364, 5.053, 6.46], [1.575, 3.911, 11.365], [5.59, 4.871, 11.835], [6.166, 9.104, 7.325], [8.04, 3.655, 6.79], [4.017, 4.568, 12.16], [0.109, 5.067, 9.382], [8.657, 8.059, 9.07], [9.86, 1.13, 7.774], [3.849, 1.172, 12.69], [4.876, 1.738, 11.578], [0.732, 2.656, 9.335], [2.357, 2.89, 5.267], [8.198, 9.58, 9.449], [0.442, 7.889, 15.603], [6.804, 4.389, 5.979], [2.614, 3.904, 12.591], [1.598, 4.3, 7.276], [4.186, 5.63, 18.351], [5.981, 8.136, 6.017], [7.12, 0.872, 10.806], [1.528, 5.65, 5.066], [5.592, 1.142, 10.277], [9.491, 1.085, 6.186], [6.008, 3.605, 8.952], [8.904, 10.156, 5.735], [3.611, 9.394, 7.512], [0.962, 7.053, 5.747], [5.616, 6.446, 11.47], [9.833, 7.68, 10.073], [7.364, 7.088, 9.45], [1.075, 0.164, 9.722], [6.104, 4.202, 10.437], [7.668, 9.84, 10.946], [8.423, 1.629, 16.718], [8.875, 8.168, 7.46], [4.966, 9.235, 8.404], [0.256, 5.11, 7.78], [8.736, 9.546, 12.119], [0.3, 3.79, 10.37], [3.306, 9.262, 5.913], [1.324, 10.492, 11.344], [5.024, 10.331, 9.555], [8.444, 2.309, 5.966], [2.554, 6.681, 23.872], [2.51, 0.373, 20.368], [2.55, 1.432, 23.875], [6.455, 5.209, 16.549], [6.052, 9.121, 23.931], [9.75, 8.067, 16.744], [4.299, 1.471, 21.921], [2.853, 0.294, 11.788], [9.553, 5.31, 22.401], [4.302, 2.724, 23.505], [0.803, 7.973, 23.502], [9.695, 4.098, 18.503], [7.801, 7.974, 23.502], [4.326, 8.388, 17.974], [0.73, 6.825, 19.816], [9.499, 0.288, 20.173], [7.801, 1.474, 21.92], [0.802, 2.723, 23.503], [0.846, 1.489, 19.801], [2.553, 9.122, 23.934], [4.128, 0.356, 18.399], [0.804, 4.195, 22.114], [0.798, 1.472, 21.919], [2.552, 3.872, 23.932], [9.551, 6.678, 23.873], [7.799, 6.723, 21.918], [9.315, 3.428, 14.026], [7.058, 4.041, 14.971], [6.05, 6.68, 23.872], [9.552, 3.869, 23.926], [8.935, 0.183, 16.155], [2.554, 0.06, 22.406], [9.382, 9.705, 18.215], [6.052, 1.431, 23.875], [6.052, 5.31, 22.402], [9.431, 2.856, 16.876], [9.513, 5.596, 20.316], [7.807, 7.063, 19.786], [4.238, 1.724, 19.854], [7.802, 9.446, 22.115], [6.052, 0.06, 22.405], [9.553, 9.118, 23.926], [6.053, 3.872, 23.929], [7.732, 1.948, 19.924], [4.3, 6.721, 21.916], [0.926, 2.926, 18.379], [5.941, 8.098, 19.927], [0.78, 10.439, 18.284], [6.213, 5.599, 20.134], [4.302, 4.194, 22.115], [4.302, 7.972, 23.503], [7.112, 8.186, 15.151], [2.257, 8.11, 19.319], [7.802, 2.724, 23.503], [5.845, 9.651, 18.45], [5.919, 4.397, 18.506], [4.302, 9.444, 22.116], [2.52, 5.68, 20.292], [2.522, 4.226, 18.521], [4.122, 7.109, 19.654], [9.554, 0.06, 22.403], [0.806, 9.446, 22.116], [2.552, 5.309, 22.402], [7.802, 4.196, 22.114], [6.124, 0.338, 20.175], [7.582, 8.515, 18.078], [5.919, 2.902, 20.129], [9.653, 8.145, 19.599], [9.61, 2.824, 20.082], [9.552, 1.428, 23.875], [0.801, 6.721, 21.918], [0.802, 5.495, 18.329], [10.345, 8.27, 14.166], [0.376, 1.045, 12.155], [3.011, 5.697, 15.41], [9.435, 3.386, 11.125], [6.915, 10.234, 14.721], [1.844, 4.719, 13.773], [7.938, 0.88, 18.188], [8.576, 5.555, 15.168], [2.595, 4.007, 16.482], [5.914, 10.342, 16.497], [2.63, 2.896, 20.091], [2.588, 9.562, 17.748], [2.695, 0.625, 16.323], [9.262, 2.064, 12.571], [3.948, 2.033, 15.869], [4.394, 3.042, 18.137], [8.32, 5.978, 18.161], [6.534, 4.494, 13.081], [7.76, 1.187, 13.416], [5.031, 3.505, 15.087], [7.903, 6.959, 16.463], [10.281, 5.185, 14.104], [7.152, 2.179, 15.861], [10.061, 7.998, 12.106]]}, "structure_after_r2SCAN": {"cell_angstrom": [10.5, 10.5, 29.0], "elements": "O O O O Si O O Si O O O Si O O Si O O Si O O O O O O O O O O Si O Si O Si O O Si O Si O O O O Si O Si O O Si O O Si Si Si O O Si O O O O O Si Si O Si Si O Si Si Si O O O O O O O O O O Hf Hf Hf Hf Hf O Hf O O Hf Hf O O O O O O O O Hf O O O Hf Hf O Hf O O Hf Hf O Hf O O Hf O O O O O O Hf O O Hf Hf Hf O O Hf Hf Hf O Hf O O O O O O O O O O O Sn O Ce O O O O O O Sn O Sn Ce O O O O O Sn Sn O Sn", "tags": "010000101011000010001100101101100111011101101010101010001111111000110110212121212221211122121222221122121221111222212111122112112111222211111221111111111111111111111111", "positions_angstrom": [[1.927, 1.31, 7.462], [1.443, 8.467, 16.21], [3.949, 4.829, 5.691], [0.362, 1.265, 5.341], [1.901, 1.433, 5.829], [4.692, 8.739, 5.207], [9.633, 6.139, 12.267], [2.369, 4.428, 5.821], [2.837, 2.681, 13.156], [0.579, 6.617, 7.264], [1.127, 8.998, 11.841], [6.066, 7.526, 10.348], [9.398, 4.539, 7.042], [5.057, 4.369, 7.891], [8.849, 8.543, 5.886], [2.846, 0.21, 5.314], [4.489, 0.832, 13.915], [0.757, 1.27, 8.578], [10.086, 7.746, 5.165], [2.122, 8.178, 5.686], [6.396, 8.842, 11.269], [0.519, 6.21, 15.474], [7.41, 8.107, 5.254], [7.438, 3.297, 8.267], [5.32, 2.154, 9.027], [5.612, 6.641, 6.5], [4.9, 7.852, 9.277], [7.023, 3.814, 18.45], [5.364, 5.053, 6.46], [1.291, 4.035, 11.427], [5.462, 4.886, 11.683], [6.166, 9.104, 7.325], [8.04, 3.655, 6.79], [3.859, 4.636, 11.738], [0.008, 5.077, 9.366], [8.633, 8.119, 9.046], [9.86, 1.13, 7.774], [3.686, 1.382, 12.619], [4.752, 1.843, 11.508], [0.731, 2.653, 9.368], [2.357, 2.89, 5.267], [8.128, 9.63, 9.434], [0.103, 7.878, 15.586], [6.804, 4.389, 5.979], [2.515, 4.113, 12.43], [1.598, 4.3, 7.276], [3.444, 5.867, 18.042], [5.981, 8.136, 6.017], [6.995, 0.903, 10.858], [1.528, 5.65, 5.066], [5.497, 1.166, 10.253], [9.491, 1.085, 6.186], [6.006, 3.586, 8.916], [8.904, 10.156, 5.735], [3.611, 9.394, 7.512], [0.962, 7.053, 5.747], [5.632, 6.465, 11.457], [9.849, 7.792, 10.02], [7.38, 7.127, 9.472], [1.033, 0.153, 9.731], [6.143, 4.192, 10.398], [7.591, 9.897, 10.921], [7.745, 1.925, 16.623], [8.875, 8.168, 7.46], [4.966, 9.235, 8.404], [0.256, 5.11, 7.78], [8.65, 9.645, 12.114], [0.136, 3.785, 10.327], [3.306, 9.262, 5.913], [1.248, 10.517, 11.352], [4.962, 10.325, 9.573], [8.444, 2.309, 5.966], [1.925, 6.953, 23.753], [1.917, 0.613, 20.209], [1.92, 1.704, 23.756], [5.892, 5.731, 16.536], [5.422, 9.393, 23.812], [9.35, 8.181, 16.633], [3.67, 1.743, 21.802], [2.758, 0.371, 11.823], [8.923, 5.582, 22.281], [3.673, 2.997, 23.386], [0.174, 8.245, 23.383], [9.033, 4.365, 18.424], [7.171, 8.246, 23.383], [3.782, 8.646, 17.904], [0.145, 7.085, 19.714], [8.902, 0.53, 20.004], [7.172, 1.746, 21.801], [0.173, 2.995, 23.384], [0.225, 1.71, 19.709], [1.923, 9.394, 23.815], [3.569, 0.638, 18.202], [0.174, 4.467, 21.995], [0.169, 1.745, 21.8], [1.923, 4.145, 23.813], [8.921, 6.95, 23.754], [7.17, 6.996, 21.799], [9.799, 3.448, 14.016], [6.284, 4.425, 15.03], [5.421, 6.952, 23.753], [8.923, 4.141, 23.807], [8.306, 0.479, 16.082], [1.925, 0.332, 22.286], [8.813, 9.996, 18.151], [5.422, 1.704, 23.756], [5.422, 5.582, 22.282], [8.73, 3.164, 16.755], [8.89, 5.874, 20.216], [7.264, 7.331, 19.668], [3.628, 1.962, 19.749], [7.172, 9.719, 21.996], [5.423, 0.332, 22.286], [8.923, 9.39, 23.807], [5.423, 4.144, 23.81], [7.05, 2.264, 19.828], [3.67, 6.994, 21.796], [0.233, 3.149, 18.332], [5.414, 8.378, 19.784], [0.218, 10.651, 18.12], [5.44, 5.921, 19.945], [3.672, 4.467, 21.996], [3.672, 8.244, 23.383], [6.768, 8.391, 14.983], [1.685, 8.335, 19.205], [7.173, 2.997, 23.384], [5.311, 9.901, 18.326], [5.236, 4.662, 18.403], [3.673, 9.717, 21.997], [1.949, 5.925, 20.158], [1.835, 4.425, 18.499], [3.582, 7.308, 19.503], [8.924, 0.332, 22.284], [0.176, 9.718, 21.997], [1.923, 5.582, 22.283], [7.172, 4.468, 21.994], [5.487, 0.63, 20.036], [7.066, 8.779, 17.905], [5.26, 3.223, 20.063], [9.068, 8.414, 19.497], [8.917, 3.086, 19.988], [8.923, 1.7, 23.756], [0.172, 6.993, 21.799], [0.182, 5.716, 18.262], [10.048, 8.126, 14.107], [0.294, 1.056, 12.155], [2.535, 5.23, 15.411], [9.255, 3.336, 11.036], [6.644, 10.402, 14.486], [1.941, 5.176, 13.551], [7.289, 1.184, 18.087], [8.066, 5.654, 15.061], [1.798, 3.889, 16.509], [5.379, 10.647, 16.364], [2.008, 3.133, 20.015], [2.015, 9.745, 17.64], [2.237, 0.582, 16.063], [9.281, 2.167, 12.616], [3.806, 1.753, 16.01], [3.807, 3.246, 18.031], [7.86, 6.248, 18.065], [6.166, 4.459, 13.078], [7.714, 1.407, 13.475], [4.246, 4.21, 15.195], [7.485, 7.19, 16.353], [9.818, 5.384, 14.024], [6.43, 2.538, 15.794], [9.948, 8.073, 12.013]]}, "run_times": ["melt and quench of 2 cells with the learned potential PET-MAD, 64 runs (168 atoms): 2,030 to 7,468 s each on 4 vCPUs (AMD EPYC, Intel Xeon).", "r²SCAN relaxation, 128 runs (168 atoms): 374 to 7,427 s each on 16 vCPUs (AMD EPYC, Intel Xeon).", "HSE06 single point, 3 runs (168 atoms): 549 to 1,929 s each on 16 vCPUs (AMD EPYC, Intel Xeon)."]}